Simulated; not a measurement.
{"title": "A matched pair for the selective deposition of Mo: MoCl₅, with SiH₃(nBu) as the inhibitor, on W(110) and on Si₃N₄", "precursor": "MoCl₅ [molybdenum pentachloride]", "inhibitor": "SiH₃(nBu) [butylsilane]", "series": ["Selective deposition: each precursor, after SiH₃(nBu) [butylsilane], on two surfaces. The first is bare W(110), and the second is amorphous Si₃N₄ with 4.3 NH₂ and 4.3 NH per nm²", "Selective deposition: MoCl₅ [molybdenum pentachloride], after each inhibitor, on two surfaces. The first is bare W(110), and the second is amorphous Si₃N₄ with 4.3 NH₂ and 4.3 NH per nm²"], "method": "Plane-wave PAW DFT, on periodic slabs. Learned potentials quenched any glass and proposed the poses and paths, and r²SCAN+rVV10 refined the lowest, so it gives the structures, bond lengths and charges. The other functionals' energies are single points on those structures, with hybrids only where the slab has a gap. A lower pose or path may exist, and only a few sorts of first reaction were searched. On a layer those were up to three sorts at what is left of the surface, and one attack on the inhibitor.", "known_errors": "Such calculations failed our test of whether they predict a measured selectivity. A kinetic rule, which we fixed beforehand, turned their energies into a call of growth on one surface, on the other, or with no selectivity. It was right for 22 of 50 published cases (44%), where always saying “no selectivity” is right for 25. Of the 25 selective cases it got 6 and had 3 backwards, and it called 9 of the other 25 selective. Where all the functionals agreed it was right for 19 of 38. On 24 further cases it got 11, as does that same guess. This tests the slabs, the energies and that rule together, and says nothing of any one energy's accuracy. The simpler comparisons of rates that are given here weren't tested themselves, and neither they nor the methods' agreement should be read as a forecast of whether or where a film grows. Each surface is one small, ideal patch, which is taken to stay as it is. A rate is that of the most reactive site that was found, however scarce, so a face with few such sites can seem as reactive as one with many. Steps, grain boundaries, dirt, later reactions, the precursor's decomposition in the gas and the growth of nuclei are left out, so a ratio of first steps' rates isn't a film's selectivity. This method's transition states missed our check against measurements: r²SCAN+rVV10 put 18 of 19, mostly of small molecules on silicon and metals, lower against the gas than experiments do, and was off by 0.38 eV on average (76% of their mean size, or 3.7 decades in a rate at 250 °C), and rev-vdW-DF2 by 0.30 eV (59%). A second check judged r²SCAN+rVV10's mean errors by pass marks that we fixed beforehand. Its measurements are mostly of small molecules, and its desorptions mostly of weakly bound ones, near 200 K. The 55 free-energy barriers to desorption from metals were 22% off, mostly too high, which passes, but is no better than guessing one value for all (rev-vdW-DF2 was 30% off, mostly too low, and misses). Without Au and Ag r²SCAN+rVV10's error is 32%, which would miss. The 31 on bare oxides and graphite were 18% off, which passes (rev-vdW-DF2 was 29% off, and misses). The 20 prefactors of desorption were 1.5 decades off, mostly too high, which only just passes, but is no better than guessing one value for all. The 16 free-energy barriers to a first reaction on metals were 26% off, mostly too low, which misses (rev-vdW-DF2 was 26% off, mostly too low, and misses). The 14 free-energy barriers to a layer's decomposition on metals were 51% off, mostly too high, which misses, and is no better than guessing one value for all (rev-vdW-DF2 was 50% off, and misses). The worst was four times too high, in a perfect layer that left its fragments no free site, and 3 more layers gave no value. The 10 chances that a precursor reacts at a collision were 4.2 decades off, too high in 8, which misses, and is no better than guessing one value for all (rev-vdW-DF2 was 4.0 decades off, too high in 8, and misses). About half of those references are our estimates from the dose that saturates a face, whereas the calculation is for its best site. The 12 chances that H₂ or CH₄ reacts at a collision with a metal were 1.6 decades off, too high in 12, which passes (rev-vdW-DF2 was 1.0 decades off, too high in 10, and passes). The 43 full layers' densities were 27% off, which misses. On metals the outcome was right for 42 of 43 molecules that react on heating, and 18 of 27 that leave whole, which misses. Another 5 of its slowest cases hadn't ended. No rate was checked for a precursor of Mo, Ru or Hf, on a native oxide, or for any precursor on a layer. The Si₃N₄ slab isn't in its lowest form. The values here count from the slab as it was prepared, unless they say otherwise.", "definitions": "Energies are electronic ones, in eV, with no zero-point term. A binding energy, a top and a reaction energy count from the surface and the molecule apart, and are negative where they lie lower. A reaction's top is its highest saddle, or what stands in for one, and its products may lie higher still. Its barrier is that top above the whole molecule's bound state, as it's given. No barrier was searched between that state and the gas or a path's start, so the desorption barrier is taken as the binding's size. A reaction's values are those of the site where its path was followed, and its product may lie lower at another. A table of the fastest reaction's rates takes each method's own fastest at each temperature. But on a layer each reaction's way in from the gas was followed too, and gives the top where it's the harder step. A layer's loss counts from the intact layer, with any co-reactant apart. It's that of one of the better-held molecules, so a weaker one may go sooner, and the last ones later. A method that has no value for it is given r²SCAN+rVV10's in the fates. Those and the uptakes are a freshly dosed layer's, before any co-reactant. A star marks what is bound to the surface, and ·H a molecule or ligand that has taken up a hydrogen.", "rates": {"about": "Rates are by transition-state theory, from each named method's energies on r²SCAN+rVV10's structures, with a value for each temperature. The spread is the range of the methods' logarithms. rev-vdW-DF2 and optB88-vdW are close kin, so their agreement shows little. Gases are ideal, with their translation, rigid rotation, symmetry number and spin. Calculated vibrations are r²SCAN+rVV10's harmonic ones, of the whole molecule and of the surface's light atoms that it engages. A small imaginary one counts as real, and any under 50 cm⁻¹ is raised to that. Vibrations from the clean face are r²SCAN+rVV10's harmonic ones for the same sort of state without the inhibitor, so they leave out any entropy that crowding takes. Estimated vibrations come from a rule of ours, which turns a gas's rigid motions into soft vibrations and is fitted to calculated ones, so their prefactors are only typical ones. On 919 calculated states, most of them outside that fit, it misses the free energy's thermal part by 12% on average (about 13-fold in a rate at 280 °C), and by far more with bulky ligands, so it's shifted to match a like calculated state where there is one. Every site is taken to cover 0.2 nm², to match the calculated one, to ignore its neighbours and to trap each molecule that strikes it while it's empty. Desorption follows from that by detailed balance. “At once” marks a constant over kT/h, about 10¹³ s⁻¹, where this theory fails and no spread is given. A reaction's rate is how fast an unreacted site is converted for good, if that were its only reaction. A product can fall back until its by-product leaves, or until a further step uses it up, which is assumed to take a second. Only the time that a site spends unreacted is counted, so a rate can exceed that step's. A reaction with no barrier, whose product lies below the bound molecule, is taken straight from the gas, with no wait as that molecule, so its rate is an upper limit. An H atom that splits off an arriving molecule on a metal is assumed not to return. The rate includes the wait for a molecule, so it can't exceed the collisions, and methods that all reach that limit may still differ on the barrier. Tunnelling, other conformers and a weakly bound molecule's free gliding are left out, so the spread isn't the whole error. These are single steps on an ideal face, and not rates of growth.", "celsius": [250, 400, 550], "pressures_Pa": {"inhibitor": 100}}, "surfaces": {"W(110)": {"is": "bare W(110)", "work_function_eV": {"r²SCAN+rVV10": 4.99}}, "Si₃N₄": {"is": "amorphous Si₃N₄ with 4.3 NH₂ and 4.3 NH per nm²", "note": "This is one patch of 1.2 nm² of one glass, whose sites differ from each other and from other patches'. Its top has tetrahedra that share an edge, which may be unusually reactive.", "slab's_band_edges_from_the_vacuum_eV": {"r²SCAN+rVV10": {"highest_filled": -4.53, "lowest_empty": -0.76}, "HSE06-D3(BJ)": {"highest_filled": -5.15, "lowest_empty": -0.75}}}}, "precursor_on_the_clean_surfaces": {"W(110)": {"cell": "1.13 nm², 64 atoms before the gas, 3×3 k-points and 510 eV", "doubts": ["Some of these results are doubtful; see the notes after them."], "whole_molecule": {"held_by": "4 bonds between its Mo and the face's W and 6 bonds between its Cl and the face's W", "shortest_distances_Å": {"its Mo to the face's W": 2.74, "its Cl to the face's W": 2.42}, "its_most_stretched_bond": "Mo–Cl, by 18%", "bader_charge_of_the_bound_molecule_e": -1.73, "binding_energy_eV": {"r²SCAN+rVV10": -6.79, "rev-vdW-DF2": -6.19, "optB88-vdW": -6.05, "spread": "0.74 eV (11%)"}, "vibrations": "calculated", "desorption": {"log10_prefactor_per_second_at_400_C": 18.0, "log10_rate_constant_per_second": {"r²SCAN+rVV10": [-46.1, -31.8, -22.7], "rev-vdW-DF2": [-40.3, -27.3, -19.1], "optB88-vdW": [-39.0, -26.3, -18.2], "spread": [7.1, 5.5, 4.5]}}}, "fastest_reaction_by_r²SCAN+rVV10_at_400_C": {"equation": "MoCl₅ → MoCl₄* + Cl*", "doubts": ["Some of these results are doubtful; see the notes after them."], "sort": "scission of its Mo–Cl bond", "lengths_at_its_top_Å": {"Mo–Cl, parting": 2.69}, "bader_charge_of_the_gas's_atoms_at_its_end_e": -1.92, "vibrations": "calculated", "log10_prefactor_per_second_at_400_C": 12.5, "notes_on_the_results": {"doubts": ["By r²SCAN+rVV10 at 400 °C its product mostly falls back, so its rate rests on the assumed further step, and would be higher if that is quicker, as when its parts move apart on the metal or one of them desorbs."]}}, "notes_on_the_results": {"doubts": ["The search for poses also met a reacted state (MoCl₅ → MoCl₃* + Cl* + Cl*) at about -7.4 eV in r²SCAN+rVV10, below the bound molecule and every product on the surface that is given. No path to it is given, so the molecule may be held more firmly than these values and rates suggest."]}}, "Si₃N₄": {"cell": "1.16 nm², 105 atoms before the gas, 1×1 k-points and 510 eV", "doubts": ["Some of these results are doubtful; see the notes after them."], "whole_molecule": {"held_by": "1 bond between its Mo and the face's N and 2 hydrogen bonds between its Cl and the face's H", "shortest_distances_Å": {"its Mo to the face's N": 1.88, "its Cl to the face's H": 2.08}, "its_most_stretched_bond": "Mo–Cl, by 10%", "bader_charge_of_the_bound_molecule_e": -0.68, "binding_energy_eV": {"r²SCAN+rVV10": -2.49, "rev-vdW-DF2": -2.27, "optB88-vdW": -2.47, "HSE06-D3(BJ)": -2.83, "spread": "0.56 eV (22%)"}, "vibrations": "calculated", "desorption": {"log10_prefactor_per_second_at_400_C": 18.3, "log10_rate_constant_per_second": {"r²SCAN+rVV10": [-4.3, 0.8, 3.9], "rev-vdW-DF2": [-2.2, 2.4, 5.2], "optB88-vdW": [-4.1, 0.9, 4.1], "HSE06-D3(BJ)": [-7.5, -1.8]}}}, "fastest_reaction_by_r²SCAN+rVV10_at_400_C": {"equation": "N–H* + MoCl₅ → N–MoCl₄* + HCl", "sort": "exchange of its Cl with the face's N–H", "lengths_at_its_top_Å": {"N–H, parting": 3.25, "Mo–Cl, parting": 3.53, "Mo–N, forming": 1.92}, "vibrations": "calculated", "log10_prefactor_per_second_at_400_C": 12.4, "notes_on_the_results": {"doubts": ["At its path's end the HCl has given its proton to another atom, so its desorption energy includes its forming again."]}}, "other_reactions": [{"equation": "MoCl₅ → MoCl₅*, with new covalent bonds", "notes_on_the_results": {"doubts": ["At 400 °C its product mostly falls back."]}}], "notes_on_the_results": {"doubts": ["One of the face's protons moved to, or well towards, another atom under the bound molecule. The binding includes that, and no barrier to it was searched for."]}}}, "inhibitor_on_the_clean_surfaces": {"W(110)": {"cell": "1.13 nm², 64 atoms before the gas, 3×3 k-points and 510 eV", "whole_molecule": {"held_by": "3 bonds between its Si and the face's W and 3 bonds between its H and the face's W", "shortest_distances_Å": {"its Si to the face's W": 2.5, "its H to the face's W": 1.79}, "its_most_stretched_bond": "Si–H, by 20%", "bader_charge_of_the_bound_molecule_e": -0.71, "binding_energy_eV": {"r²SCAN+rVV10": -3.58, "rev-vdW-DF2": -3.04, "optB88-vdW": -2.85, "spread": "0.73 eV (20%)"}, "vibrations": "calculated", "desorption": {"log10_prefactor_per_second_at_400_C": 18.3, "log10_rate_constant_per_second": {"r²SCAN+rVV10": [-15.9, -8.3, -3.4], "rev-vdW-DF2": [-10.7, -4.2, -0.1], "optB88-vdW": [-8.9, -2.8, 1.0], "spread": [7.0, 5.5, 4.4]}}}, "fastest_reaction_by_r²SCAN+rVV10_at_400_C": {"equation": "SiH₃(nBu) → SiH₂(nBu)* + H*", "doubts": ["Some of these results are doubtful; see the notes after them."], "sort": "scission of its Si–H bond", "bader_charge_of_the_gas's_atoms_at_its_end_e": -0.95, "reaction_energy_eV": {"r²SCAN+rVV10": -3.84, "rev-vdW-DF2": -3.27, "optB88-vdW": -3.07, "spread": "0.77 eV (20%)"}, "vibrations": "calculated", "notes_on_the_results": {"doubts": ["No barrier was found on the path to its product, so its rate is an upper limit.", "Its reaction energy is that of a lower form of the product, to which no way was calculated."]}}, "log10_rate_of_the_fastest_reaction_per_site_per_second": {"r²SCAN+rVV10": [5.4, 5.3, 5.3], "rev-vdW-DF2": [5.4, 5.3, 5.3], "optB88-vdW": [5.4, 5.3, 5.3], "spread": [0.0, 0.0, 0.0]}, "other_reactions": [{"equation": "SiH₃(nBu) → C₄H₁₁Si* + H*, by C–H scission", "doubts": ["Some of these results are doubtful; see the notes after them."], "r²SCAN+rVV10": {"reaction_energy_eV": -3.52}, "notes_on_the_results": {"doubts": ["Another proposed path, which might be lower, came to nothing in DFT."]}}]}, "Si₃N₄": {"cell": "1.16 nm², 105 atoms before the gas, 1×1 k-points and 510 eV", "whole_molecule": {"held_by": "no bond or hydrogen bond, going by distances", "shortest_distances_Å": {"its Si to the face's N": 3.16}, "bader_charge_of_the_bound_molecule_e": -0.03, "binding_energy_eV": {"r²SCAN+rVV10": -0.66, "rev-vdW-DF2": -0.6, "optB88-vdW": -0.81, "HSE06-D3(BJ)": -0.81, "ωB97M-V": -0.77, "spread": "0.21 eV (32%)"}, "vibrations": "calculated", "desorption": {"log10_rate_constant_per_second": {"r²SCAN+rVV10": [12.1, "at once", "at once"], "rev-vdW-DF2": [12.6, "at once", "at once"], "optB88-vdW": [10.6, 12.1, 13.0], "HSE06-D3(BJ)": [10.6, 12.1, 13.0], "ωB97M-V": [11.0, 12.4, "at once"], "spread": [2.0, null, null]}}}, "fastest_reaction_by_r²SCAN+rVV10_at_400_C": {"equation": "N–H* + SiH₃(nBu) → N–SiH₂(nBu)* + H₂", "sort": "exchange of its H with the face's N–H", "lengths_at_its_top_Å": {"N–H, parting": 1.21, "Si–H, parting": 1.87, "H–H, forming": 1.17, "Si–N, forming": 1.85}, "barrier_eV": {"r²SCAN+rVV10": 1.54, "rev-vdW-DF2": 1.52, "HSE06-D3(BJ)": 1.55, "ωB97M-V": 1.72}, "top_eV": {"r²SCAN+rVV10": 0.88, "rev-vdW-DF2": 0.93, "optB88-vdW": 0.8, "HSE06-D3(BJ)": 0.74, "ωB97M-V": 0.95, "spread": "0.21 eV (24%)"}, "reaction_energy_with_the_by_product_in_the_gas_eV": {"r²SCAN+rVV10": -0.86, "rev-vdW-DF2": -0.82, "optB88-vdW": -1.02, "HSE06-D3(BJ)": -0.96, "ωB97M-V": -0.95, "spread": "0.20 eV (23%)"}, "desorption_barrier_of_the_by_product_eV": {"r²SCAN+rVV10": 0.07, "rev-vdW-DF2": 0.06, "optB88-vdW": 0.08, "HSE06-D3(BJ)": 0.08, "ωB97M-V": 0.08, "spread": "0.02 eV"}, "vibrations": "calculated", "log10_prefactor_per_second_at_400_C": 11.6}, "log10_rate_of_the_fastest_reaction_per_site_per_second": {"r²SCAN+rVV10": [-8.5, -6.7, -5.5], "rev-vdW-DF2": [-8.9, -7.1, -5.8], "optB88-vdW": [-7.7, -6.1, -5.0], "HSE06-D3(BJ)": [-7.1, -5.6, -4.7], "ωB97M-V": [-9.2, -7.3, -6.0], "spread": [2.1, 1.7]}}}, "inhibitor_layers": {"W(110)": {"form": "a layer of SiC₄H₁₁ from SiH₃(nBu), held by Si–W bonds (SiH₃(nBu) → SiC₄H₁₁* + ½ H₂)", "molecules_in_the_cell": 7, "molecules_per_nm2": 4.7, "height_Å": 7.7, "bonds_to_the_face": {"Si–W": {"for_each_molecule": 3.0, "mean_Å": 2.53}}, "share_of_the_face_hidden_from_above": 0.98, "widest_opening_from_above_Å": 0.8, "widest_opening_with_one_missing_Å": 2.1, "energy_of_adding_the_first_eV": {"r²SCAN+rVV10": -2.89, "rev-vdW-DF2": -2.52, "optB88-vdW": -2.39, "spread": "0.50 eV (17%)"}, "loss_by_heat": {"equation": "C₄H₁₁Si* → C₄H₉* + H₂Si*", "doubts": ["Some of these results are doubtful; see the notes after them."], "top_eV": {"r²SCAN+rVV10": 2.19, "rev-vdW-DF2": 2.04, "optB88-vdW": 2.07, "spread": "0.15 eV (7%)"}, "reaction_energy_eV": {"r²SCAN+rVV10": 1.71, "rev-vdW-DF2": 1.58, "optB88-vdW": 1.59, "spread": "0.13 eV (8%)"}, "vibrations": "calculated and estimated", "log10_rate_of_crossing_its_top_per_molecule_per_second": {"r²SCAN+rVV10": [-7.4, -2.8, 0.2], "rev-vdW-DF2": [-6.0, -1.7, 1.1], "optB88-vdW": [-6.2, -1.8, 0.9], "spread": [1.1, 0.9]}, "notes_on_the_results": {"doubts": ["By r²SCAN+rVV10 at 400 °C its product mostly falls back, so its rate of crossing is an upper limit on its decomposing by this path.", "A stretch of its way has no located saddle, and a higher one may lie there.", "In C₄H₁₁Si* → C₄H₉* + H₂Si* nothing was followed to the gas. Its products lie where the path ended, which may be far above their lowest places. So the molecule may decompose nearly as fast as it crosses that top."]}}, "notes_on_the_results": {"doubts": ["With one more molecule, other bonds changed as DFT relaxed it, so a denser layer of further products may form."]}}, "Si₃N₄": {"no_layer": "No layer was built, since by r²SCAN+rVV10 the whole molecule leaves within a second even at 100 °C, and no reaction that was found would leave a lasting product within an hour at 1 kPa and up to 400 °C."}}, "precursor_on_a_full_layer": {"W(110)": {"note": "These take the layer as given, though r²SCAN+rVV10 doesn't show it to stay at 550 °C.", "cell": "1.48 nm², with 196 atoms in the slab and its layer, 2×2 k-points and a cutoff of 510 eV", "doubts": ["Some of these results are doubtful; see the notes after them."], "whole_molecule": {"held_by": "the charge that it has traded with the surface, with no bond or hydrogen bond, going by distances", "shortest_distances_Å": {"its Cl to an inhibitor's H": 2.79}, "height_of_its_Mo_above_the_undisturbed_layer's_highest_heavy_atom_Å": 2.0, "bader_charge_of_the_bound_molecule_e": -0.58, "binding_energy_eV": {"r²SCAN+rVV10": -1.29, "rev-vdW-DF2": -1.1, "optB88-vdW": -1.36, "spread": "0.26 eV (20%)"}, "vibrations": "estimated", "desorption": {"log10_prefactor_per_second_at_400_C": 16.8, "log10_rate_constant_per_second": {"r²SCAN+rVV10": [5.8, 8.3, 9.8], "rev-vdW-DF2": [7.6, 9.7, 11.0], "optB88-vdW": [5.1, 7.7, 9.4], "spread": [2.5, 2.0]}}}, "fastest_reaction_by_r²SCAN+rVV10_at_400_C": {"doubts": ["Its top is a structure with the whole precursor held where its way in between the inhibitors was hardest in the learned potential.", "Some of these results are doubtful; see the notes after them."], "sort": "an attack across the Si–W bond that anchors the inhibitor", "barrier_eV": {"r²SCAN+rVV10": 0.61, "rev-vdW-DF2": 1.13, "optB88-vdW": 1.23, "spread": "0.62 eV (102%)"}, "reaction_energy_with_the_by_product_in_the_gas_eV": {"r²SCAN+rVV10": -2.5, "rev-vdW-DF2": -2.55, "optB88-vdW": -2.44, "spread": "0.11 eV (4%)"}, "vibrations": "estimated", "log10_prefactor_per_second_at_400_C": 11.8, "notes_on_the_results": {"doubts": ["A constrained structure stands in for its transition state, so its rate is rough.", "In the learned potential its products didn't keep the equation's bonds while they lay together on the surface, so only their energy apart is given.", "Other bonds changed too, or an inhibitor was pushed up, and the energies include that."]}}, "log10_rate_of_the_fastest_reaction_per_site_per_second": {"r²SCAN+rVV10": [3.9, 3.0, 2.2], "rev-vdW-DF2": [-2.5, -2.3, -2.0], "optB88-vdW": [0.8, 0.4, -1.1], "spread": [6.4, 5.3, 4.2]}, "notes_on_the_results": {"doubts": ["The bound precursor is partly or wholly an ion, with no bond to the face or the layer. Such ions repel, so this binding holds only for about one to a cell, and doesn't show that they would fill the sites. No hybrid checked that transfer of charge, which semilocal functionals tend to overstate."]}}}, "precursor_on_a_layer_with_one_molecule_missing": {"W(110)": {"note": "These take the layer as given, though r²SCAN+rVV10 doesn't show it to stay at 550 °C.", "cell": "1.48 nm², with 180 atoms in the slab and its layer, 2×2 k-points and a cutoff of 510 eV", "doubts": ["Some of these results are doubtful; see the notes after them."], "whole_molecule": {"held_by": "the charge that it has traded with the surface, with no bond or hydrogen bond, going by distances", "shortest_distances_Å": {"its Cl to an inhibitor's H": 2.6}, "height_of_its_Mo_above_the_undisturbed_layer's_highest_heavy_atom_Å": -0.3, "bader_charge_of_the_bound_molecule_e": -0.83, "binding_energy_eV": {"r²SCAN+rVV10": -1.99, "rev-vdW-DF2": -1.65, "optB88-vdW": -2.02, "spread": "0.37 eV (19%)"}, "vibrations": "estimated", "desorption": {"log10_prefactor_per_second_at_400_C": 16.8, "log10_rate_constant_per_second": {"r²SCAN+rVV10": [-1.0, 3.0, 5.5], "rev-vdW-DF2": [2.3, 5.6, 7.6], "optB88-vdW": [2.8, 5.3]}}}, "reactions": "No further reaction was searched, since in the learned potential the precursor reacts freely with the face itself. The products of scission of its Mo–Cl bond didn't keep their bonds as DFT relaxed them.", "notes_on_the_results": {"doubts": ["The bound precursor is partly or wholly an ion, with no bond to the face or the layer. Such ions repel, so this binding holds only for about one to a cell, and doesn't show that they would fill the sites. No hybrid checked that transfer of charge, which semilocal functionals tend to overstate.", "The search met a form of the layer that lies 0.20 eV below the one that it was given, and its energies count from that."]}}}, "comparison": {"about": "These are calculated steps on ideal slabs, and no forecast of whether or where a film grows, even where the methods agree. A rule that we built on such steps called 22 of 50 published cases of selective deposition rightly (44%), where always saying “no selectivity” gets 25. What follows comes from the same states as the rates above. The precursor's uptake is how often an empty site gains it for at least a second. Where the bound molecule stays that long, every collision is assumed to count, less any that a calculated saddle before that state turns back. Otherwise it's the collisions times the chance of its likeliest reaction that leaves its central atom there. It has a range where a product can fall back or carry that atom off, or where the whole molecule, if it ignored its neighbours, would fill most sites but leaves within a second, as the further step that uses that state up takes a second or no time. Where r²SCAN+rVV10 has a by-product leave within that second, its calculated exit is the further step, and gives no range. By our own criterion the inhibitor stays where a lone molecule takes the layer's form within 100 s at 100 Pa, and then can't return to the gas within a second. A form that loses an H to a metal, or an acidic one to a bare metallic nitride's N or a metal's adsorbed O (whose hop to the metal is assumed), stays instead unless it's over 0.2 eV uphill in free energy, with that H adsorbed or gone as H₂ at 0.1 Pa, and always where we lack the H's energy. The layer is then taken to be complete, unless heat removes one of its molecules, or takes one over the top of a scission on a metal (other than a β hydrogen's), within a second, which may only thin it, and the precursor then has no rate. Nor has it where a form that wouldn't last crosses such a top, or loses one of two fragments other than H, sooner than it returns to the gas. Otherwise, where no form stays the surface is taken to be clean, though a few molecules may still break there, and where only another form does, whose layer wasn't calculated, the precursor has no rate. A layer is full by our own cut-off on what a further molecule gains, and a missing molecule's site is as it was before the inhibitor came. Further bonds, cross-links and reactions of a molecule's leftover ligands are left out, and only a few sorts of loss were searched. A form that has given off a by-product is assumed not to return, though on a hydroxylated oxide it might, by taking a neighbouring OH's proton.", "the_inhibitor's_fate": {"W(110)": {"r²SCAN+rVV10": ["stays", "stays", "may decompose"], "rev-vdW-DF2": ["stays", "stays", "thins or decomposes"], "optB88-vdW": ["stays", "stays", "thins or decomposes"]}, "Si₃N₄": {"r²SCAN+rVV10": ["reacts too slowly to stay", "reacts too slowly to stay", "reacts too slowly to stay"], "rev-vdW-DF2": ["reacts too slowly to stay", "reacts too slowly to stay", "reacts too slowly to stay"], "optB88-vdW": ["reacts too slowly to stay", "reacts too slowly to stay", "reacts too slowly to stay"], "HSE06-D3(BJ)": ["reacts too slowly to stay", "reacts too slowly to stay", "reacts too slowly to stay"], "ωB97M-V": ["reacts too slowly to stay", "reacts too slowly to stay", "reacts too slowly to stay"]}}, "log10_of_the_precursor's_uptake_on_W(110)_over_that_on_Si₃N₄": {"without the inhibitor": {"r²SCAN+rVV10": [0.0, 0.1, 0.5], "rev-vdW-DF2": [0.0, 0.5, "0.4 to 1.4"], "optB88-vdW": [0.0, 0.0]}}, "at_400_C": {"the inhibitor": "By r²SCAN+rVV10, on W(110) the inhibitor stays, and on Si₃N₄ it reacts too slowly to stay. On W(110) heat breaks up a better-held molecule of the layer in very roughly 10^3 s (C₄H₁₁Si* → C₄H₉* + H₂Si*, +1.7 eV), though its fragments lie so high, where its path ended, that they would nearly always rejoin. What that leaves can differ from the calculated gap. On W(110) each of its molecules keeps a reactive group on its Si, whose further reactions are left out. On W(110) no rate is given for the layer's loss by H₂.", "without the inhibitor": "By r²SCAN+rVV10, on W(110) the precursor binds by 6.8 eV and stays, and is assumed to be taken up at every collision, which is an upper limit, as any barrier on its way in is left out. On Si₃N₄ the precursor is taken up by reacting (N–H* + MoCl₅ → N–MoCl₄* + HCl), at about 10^4 s⁻¹. On Si₃N₄ that uptake is an empty site's, but most sites hold the whole molecule, and so react at about 10^2 s⁻¹. Its calculated uptake is within tenfold on the two by all 3 methods. It's over 1 s⁻¹ on both by all 3 methods."}}, "run_times": {"about": "Measured hours of all the calculations that this pair draws on, most of which other records share. A card is a GPU.", "programs": ["dft", "dft", "PET-MAD-S 1.6.0", "simple-dftd3 1.7"], "r²SCAN+rVV10": {"core_hours": 926.58}, "rev-vdW-DF2": {"core_hours": 119.49}, "optB88-vdW": {"core_hours": 109.61}, "HSE06-D3(BJ)": {"core_hours": 11.34, "card_hours": 0.07}, "ωB97M-V": {"core_hours": 22.85, "card_hours": 0.01}, "searches, and other runs": {"core_hours": 394.3, "card_hours": 0.15}}}